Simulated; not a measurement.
{"material": "amorphous Sb₅₄Ge₇Te₂₅Se₁₄", "nominal_atomic_percent": {"Ge": 7.0, "Sb": 54.0, "Se": 14.0, "Te": 25.0}, "how_its_cells_were_made": "A learned potential (a NEP) cooled 6 melts of about 100 atoms (starting temperature 1200 K) at 0.7 to 6.3 K/ps, under 0.3 GPa, and another, PET-MAD, annealed them. VASP, in r²SCAN+rVV10 without spin, then relaxed each glass's atoms and volume at 0 K. The melts were cooled under a load, which was chosen to bring six trial glasses near their measured densities. So fast a quench leaves more disorder than a real glass has, and the composition may really crystallise or unmix.", "cell": "Number 6 of 6. One cell's values scatter about the glass's.", "atoms_in_the_cell": {"Ge": 7, "Sb": 54, "Se": 14, "Te": 25}, "structure": {"method": "A learned potential's quench, last relaxed in r²SCAN+rVV10 by our DFT code.", "cubic_cell_side_angstrom": 14.848, "positions_angstrom": {"Ge": [[13.64, 8.71, 14.23], [9.99, 0.49, 8.06], [12.8, 4.66, 13.66], [10.44, 3.56, 2.01], [12.17, 13.11, 1.52], [10.34, 4.71, 7.82], [5.17, 4.95, 9.97]], "Sb": [[10.3, 3.81, 14.19], [12.06, 7.0, 7.18], [12.54, 2.11, 2.91], [0.2, 2.89, 5.23], [12.71, 12.92, 9.75], [6.25, 3.51, 1.66], [8.3, 3.5, 5.25], [10.1, 5.77, 3.49], [8.37, 12.03, 11.35], [4.5, 0.72, 4.46], [10.04, 10.21, 4.47], [3.14, 13.99, 14.5], [4.4, 8.47, 3.95], [0.41, 11.84, 9.05], [11.04, 0.2, 4.46], [4.46, 10.17, 6.28], [4.81, 3.59, 4.29], [8.93, 11.48, 0.34], [4.79, 0.77, 1.54], [14.28, 9.37, 10.2], [1.62, 5.96, 8.4], [8.64, 6.84, 10.2], [1.43, 0.0, 7.29], [5.35, 0.84, 11.73], [9.81, 8.02, 12.63], [2.85, 4.1, 11.05], [1.54, 1.34, 13.39], [3.64, 9.3, 14.7], [3.52, 8.03, 12.07], [6.42, 6.73, 4.98], [1.96, 11.3, 5.37], [12.77, 6.16, 4.52], [0.7, 8.74, 4.66], [6.44, 0.63, 8.14], [1.66, 12.68, 11.54], [1.31, 6.2, 12.27], [12.38, 8.79, 3.39], [2.13, 4.06, 3.26], [0.98, 0.23, 4.42], [6.43, 8.69, 10.34], [2.01, 5.52, 0.15], [13.44, 13.55, 5.22], [11.32, 11.38, 6.9], [7.46, 10.91, 8.78], [12.23, 1.37, 11.31], [10.84, 7.51, 1.31], [3.3, 12.37, 3.05], [8.3, 2.28, 10.64], [5.56, 13.07, 13.09], [9.95, 9.48, 8.69], [10.87, 10.43, 11.25], [5.52, 10.62, 2.37], [4.02, 2.83, 13.38], [13.31, 0.56, 0.62]], "Se": [[9.78, 14.82, 10.5], [7.66, 1.64, 13.05], [0.11, 10.02, 12.64], [2.16, 1.99, 1.69], [13.56, 13.96, 12.0], [10.1, 13.48, 2.63], [13.5, 11.96, 3.14], [10.8, 3.1, 5.97], [9.35, 13.14, 7.09], [7.94, 4.45, 7.67], [1.42, 2.57, 7.51], [7.04, 5.01, 11.46], [14.08, 3.28, 12.2], [8.45, 2.16, 2.37]], "Te": [[2.22, 6.5, 5.69], [4.12, 11.48, 10.91], [13.85, 9.34, 6.83], [8.4, 8.98, 1.68], [2.3, 0.49, 10.74], [7.24, 0.62, 5.34], [12.56, 6.92, 12.26], [4.83, 2.93, 8.2], [6.97, 13.84, 0.83], [14.06, 5.06, 1.03], [8.74, 8.14, 5.92], [11.74, 11.36, 14.42], [6.28, 11.82, 4.86], [4.97, 6.85, 14.29], [10.66, 3.93, 10.48], [5.14, 7.07, 8.37], [7.38, 10.07, 13.2], [7.01, 6.24, 2.26], [1.42, 12.17, 0.92], [10.89, 1.04, 14.0], [1.34, 8.14, 1.01], [2.02, 8.66, 9.23], [13.78, 5.24, 8.58], [4.11, 13.87, 7.76], [12.78, 0.48, 8.18]]}}, "density": {"method": "The volume that VASP's r²SCAN+rVV10 gave after the learned potential's quench.", "known_error": "It was about 4% under the measured density in 32 chalcogenide glasses and films.", "g_per_cm3": 5.77}, "thermal_conductivity": {"method": "Calculated by the harmonic theory of Allen and Feldman, in r²SCAN+rVV10 without spin, by our plane-wave PAW DFT code. That relaxed the cell's atoms again at its volume, to 0.003 eV/Å, and found its force constants by perturbation theory, at 300 eV and Γ. They were interpolated to 4×4×4 wavevectors, with the long-ranged forces of the Born charges. A mode's diffusivity sums its couplings to the others by the heat flux, and we gave that sum's delta function a Gaussian's standard deviation of 0.3 meV, which is four spacings of the lower half of the modes. The modes have Bose–Einstein statistics, and the structure is frozen at every temperature. Anharmonicity, the long free paths of sound waves, any electrons' heat and a film's interfaces are left out.", "known_error": "It usually reads low, and it failed its check on changes. For about 35 chalcogenide glasses and films at room temperature, it gave a median of about 0.75 of the measured value, and 0.6 to 1.15 for eight in ten. Most bulk selenides read about 0.7, as did Ge₂Sb₂Te₅, the best-measured film, while one laboratory's films and two Te-rich glasses mostly read high. It followed the changes among bulk Ge–Ga–Se glasses, but among like tellurides it did worse than assuming none. Other temperatures are unchecked, and many such glasses soften or crystallise below 600 K.", "at_300_k_w_per_m_k": 0.151, "along_x_y_and_z_at_300_k_w_per_m_k": [0.149, 0.165, 0.139], "by_temperature_w_per_m_k": {"100 K": 0.141, "150 K": 0.147, "200 K": 0.149, "250 K": 0.15, "300 K": 0.151, "400 K": 0.151, "500 K": 0.152, "600 K": 0.152}}, "dielectric_response": {"method": "Perturbation theory in r²SCAN+rVV10 by our DFT code, on one shifted k-point, with the ions' part from the harmonic modes at Γ. One soft mode can dominate that part in a cell.", "known_error": "These weren't checked against measurements, and defect levels in a quenched cell's gap can inflate them. In 99 chalcogenide cells the electronic constant was a median 6% above that of a method in VASP, and the static one 9%. In this cell, the program warned that the k-points may be too few for this response.", "electronic_dielectric_constant": 25.3, "static_dielectric_constant": 43.3, "mean_born_charges_e": {"Ge": 2.15, "Sb": 1.45, "Se": -2.82, "Te": -2.15}}, "notes_on_the_results": {"remarks": ["4 of the 6 melts showed Bragg peaks at first, and ended amorphous only when cooled again, faster."]}, "run_times": ["r²SCAN+rVV10 relaxation, perturbation theory with a field and Allen–Feldman sums in our DFT code (100 atoms): 3,143 s on 16 vCPUs (AMD EPYC)."]}